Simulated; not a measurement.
{"formula": "YbP", "space_group": "Fm-3m", "property": "the elastic constants, and the bulk, shear and Young's moduli", "method": {"name": "small strains, starting from the crystal as relaxed in rev-vdW-DF2", "program": "VASP 6.6.1", "run_in": "rev-vdW-DF2", "as_run": ["VASP strained the relaxed crystal, in rev-vdW-DF2."], "in_general": "The cell is strained slightly along each independent direction, its atoms are relaxed, and the elastic constants are read from the stresses, in the ground state's own method and magnetic order. The moduli are Hill's means for a dense polycrystal at 0 K. They say how a perfect crystal gives at first, and nothing of when it yields or breaks. Our DFT code, VASP or ABINIT gives the forces and stresses, and our own scripts fit the constants to them. Outside our DFT code they also relax the atoms, and they correct VASP's stress for its cutoff."}, "notes": ["VASP strained the relaxed crystal, in rev-vdW-DF2."], "caution": "Some of these results are doubtful; see the notes after them.", "values": {"bulk_modulus_in_GPa": 70, "shear_modulus_in_GPa": 42, "Young's_modulus_in_GPa": 104}, "structure": {"cell": {"a": 5.578}, "sites": [["Yb", "4a", 0, 0, 0], ["P", "4b", 0.5, 0.5, 0.5]], "relaxed_in": "rev-vdW-DF2", "starting_structure": "a calculated one from the Materials Project"}, "notes_on_the_results": {"notes": ["Elastic constants in GPa (atoms relaxed under strains of about 2%): C₁₁ = 181, C₁₂ = 15.0, C₄₄ = 25.3.", "A polycrystal, by Hill's mean: bulk modulus 70.2 GPa, shear modulus 41.7 GPa, Young's modulus 104 GPa, Poisson's ratio 0.25. The crystal is so anisotropic that the mean is only a rough guide, since Reuss's and Voigt's bounds put the shear modulus between 35.1 and 48.3 GPa."]}, "run_times": {"this_calculation": ["The learned potential PET-OMat, finite-difference Hessian to precondition DFT's relaxation, 2 runs (2 atoms): 1 s each on 4 vCPUs (AMD EPYC).", "VASP, rev-vdW-DF2 relaxation in a fixed cell for the elastic constants, 2 runs (2 atoms, 21×21×21 k-mesh, 1 step): 3.7 min each on 16 vCPUs.", "Together these used 2.0 vCPU-hours."]}}